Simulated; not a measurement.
{"property": "binding energies and charge levels of a defect pair", "host": "α-quartz SiO₂", "formula": "SiO2", "space_group": "P3_221", "defect": "C on a site of Si next to an interstitial Cu", "symbol": "C_Si–Cu_i", "method": "The defects' values and the gaps are calculated by DFT, and not measured. The main ones are the hybrid HSE06's, with PBE0's and r²SCAN's beside them where those were obtained. The program is the DFT code, a plane-wave PAW code, at 420 eV, with one mean-value k-point in each supercell. In every functional the cell is held at r²SCAN's lattice, and the host's sites and the distances between them are r²SCAN's. At each charge r²SCAN relaxed many starts in the small cell (sites, bonds made or broken, spins and random moves), and the best of those in the main cell. HSE06 then relaxed the best few at the charges that might be stable, with further starts where a carrier might settle on one atom. PBE0, whose gap is wider, relaxed HSE06's lowest states again. Charged cells have Kumagai and Oba's correction (Phys. Rev. B 89, 195205), by our own code, with the static permittivity. Band edges are the perfect crystal's in the same functional, a hybrid's from a coarse mesh plus r²SCAN's change to a fine one, and they aren't shifted to the measured gap. As a check of the size, r²SCAN's lowest structures were relaxed again in the large cell. There is no spin–orbit coupling, dispersion term or vibrational energy. Each run's spin is collinear and fixed. Open shells with no net spin were tried only on dangling bonds in a covalent crystal, or where some moments had turned over by themselves. Holes on separate anions were mostly tried only with parallel spins, so their net spin is undecided.", "known_error": "Against 60 measured levels of pairs, most of them in Si and none a deep one in an oxide, this method's HSE06 missed by 0.09 eV on average and by at most 0.42, so close levels or spins may be in the wrong order, and 14 of the 60 came out metastable or at or beyond a band's edge. Against 18 measured binding energies HSE06 missed by 0.21 eV on average and by at most 0.74, nearly always binding too strongly. Other functionals' values weren't checked against measurements. Levels in wide-gap oxides and nitrides are probably less sure, since they move with the share of exact exchange. The large cell moved about 95% of r²SCAN's levels and bindings by 0.09 eV or less, though it tends to move a layered host's further. Searching 61 defects again, with three times the random moves, found a lower state in HSE06 for 5 of them, by 0.2 to 0.5 eV, and at 7 of 183 stable charges.", "definitions": "The two parts are nearest neighbours of their kinds of site, and an interstitial lies beside its partner or on an atom beside it. A binding energy is the separate parts' energy less the pair's, so it's positive where they attract. At a fixed charge the parts share it in the cheapest way that their counted states allow, which may leave a hole (h⁺) or an electron (e⁻) to the crystal. At a given Fermi level each has its own stable charge, and electrons come and go at that level. A neutral defect is the lowest of its neutral state and its charged ones with their carriers given to the crystal, at the band's edge or self-trapped. Each charge has the lowest sites, shape and spin that were found for it, so a level may join states on unlike sites. Levels are thermodynamic. Stable charges, structures and unlabelled values are HSE06's. A level at or just beyond an edge is of a localised state, and may lie inside the real gap, above all where HSE06's is too narrow. Another functional's values are for the same charges, from its own valence band, and may lie outside its own gap. They're left out where no such state was obtained in it, or its lowest isn't counted. A state isn't counted if a carrier has over 30% of its weight spread on the far half of the atoms, so shallow, hydrogen-like levels are missing, and such a donor or acceptor shows as charged across the gap. Nor is one in which the host breaks down at an extreme charge, by joining its anions with more holes than the parts bring or by further atoms leaving their sites, though most that have a milder charge's shape do count, as do most pairs with v_O at +2. Such states weren't searched in full. A state's energy is its cell's less the perfect cell's, with its electrons exchanged at the valence band's top and no reservoir for its atoms. Its nearest atoms are in Å from its middle. An atom's moment is the spin in its share of the cell, which can be a neighbour's dangling bond's. A small v is a vacancy.", "notes_with_values_in_HSE06_unless_they_name_another_method": ["Some of these results are doubtful; see the notes after them."], "band_gap_eV": {"HSE06": 7.78, "PBE0": 8.55, "r2SCAN": 6.6}, "binding_energies": {"at_fixed_charge": [{"reaction": "C_Si(0) + Cu_i(+2) → C_Si–Cu_i(+2)", "binding_eV": {"HSE06": 0.74, "PBE0": 0.74, "r2SCAN": 0.87, "r2SCAN_in_the_large_cell": 0.81}}, {"reaction": "C_Si(0) + Cu_i(+1) → C_Si–Cu_i(+1)", "binding_eV": {"HSE06": 0.26, "PBE0": 0.26, "r2SCAN": 0.23, "r2SCAN_in_the_large_cell": 0.24}}, {"reaction": "C_Si(0) + Cu_i(0) → C_Si–Cu_i(0)", "binding_eV": {"HSE06": 1.79, "r2SCAN": 2.07}}, {"reaction": "C_Si(0) + Cu_i(-1) → C_Si–Cu_i(-1)", "binding_eV": {"HSE06": 1.84, "PBE0": 1.85, "r2SCAN": 2.08, "r2SCAN_in_the_large_cell": 2.05}}, {"reaction": "C_Si(0) + Cu_i(-1) + e⁻ → C_Si–Cu_i(-2)", "binding_eV": {"HSE06": 2.06}}, {"reaction": "C_Si(-2) + Cu_i(-1) → C_Si–Cu_i(-3)", "binding_eV": {"HSE06": 1.81, "PBE0": 1.81}}], "by_fermi_level_in_HSE06": [{"fermi_level": "the valence band's top", "reaction": "C_Si(+1) + Cu_i(+2) + e⁻ → C_Si–Cu_i(+2)", "doubt": "Undecided, since in HSE06 it would move by -0.6 eV with the rearranged states that aren't counted.", "binding_eV": {"HSE06": -0.06}}, {"fermi_level": "mid-gap", "reaction": "C_Si(0) + Cu_i(+1) → C_Si–Cu_i(+1)", "binding_eV": {"HSE06": 0.26}}, {"fermi_level": "the conduction band's bottom", "reaction": "C_Si(-2) + Cu_i(-1) → C_Si–Cu_i(-3)", "binding_eV": {"HSE06": 1.81}}], "between_neutral_defects_in_HSE06": {"binding_eV": {"HSE06": 1.79}, "with_their_carriers_in_the_crystal": []}}, "stable_charges_in_HSE06": [2, 1, 0, -1, -2, -3], "charge_transition_levels": [{"transition": "(+2/+1)", "above_valence_band_eV": {"HSE06": 1.86, "PBE0": 2.25, "r2SCAN": 1.15, "r2SCAN_in_the_large_cell": 1.13}, "below_conduction_band_in_HSE06_eV": 5.92}, {"transition": "(+1/0)", "above_valence_band_eV": {"HSE06": 4.93, "PBE0": 5.32, "r2SCAN": 3.64, "r2SCAN_in_the_large_cell": 3.64}, "below_conduction_band_in_HSE06_eV": 2.85}, {"transition": "(0/-1)", "above_valence_band_eV": {"HSE06": 5.2, "PBE0": 5.59, "r2SCAN": 4.43, "r2SCAN_in_the_large_cell": 4.49}, "below_conduction_band_in_HSE06_eV": 2.59}, {"transition": "(-1/-2)", "above_valence_band_eV": {"HSE06": 7.56, "PBE0": 7.96}, "below_conduction_band_in_HSE06_eV": 0.22}, {"transition": "(-2/-3)", "above_valence_band_eV": {"HSE06": 7.71, "PBE0": 8.1}, "below_conduction_band_in_HSE06_eV": 0.08}], "parts_alone": {"C_Si": {"stable_charges_in_HSE06": [1, 0, -2], "charge_transition_levels": [{"transition": "(+1/0)", "above_valence_band_eV": {"HSE06": 0.8, "PBE0": 1.2, "r2SCAN": 0.06, "r2SCAN_in_the_large_cell": 0.04}, "below_conduction_band_in_HSE06_eV": 6.98}, {"transition": "(0/-2)", "above_valence_band_eV": {"HSE06": 7.62, "PBE0": 8.01, "r2SCAN": 6.61, "r2SCAN_in_the_large_cell": 6.65}, "below_conduction_band_in_HSE06_eV": 0.16}], "levels_of_metastable_charges_between": [{"transition": "(-1/-2)", "above_valence_band_eV": {"HSE06": 7.36, "PBE0": 7.76, "r2SCAN": 6.46, "r2SCAN_in_the_large_cell": 6.46}, "below_conduction_band_in_HSE06_eV": 0.42}]}, "Cu_i": {"stable_charges_in_HSE06": [2, 1, -1], "charge_transition_levels": [{"transition": "(+2/+1)", "above_valence_band_eV": {"HSE06": 1.38, "PBE0": 1.76, "r2SCAN": 0.52, "r2SCAN_in_the_large_cell": 0.55}, "below_conduction_band_in_HSE06_eV": 6.41}, {"transition": "(+1/-1)", "above_valence_band_eV": {"HSE06": 5.85, "PBE0": 6.25, "r2SCAN": 4.95, "r2SCAN_in_the_large_cell": 4.97}, "below_conduction_band_in_HSE06_eV": 1.93}], "levels_of_metastable_charges_between": [{"transition": "(+1/0)", "above_valence_band_eV": {"HSE06": 6.47, "r2SCAN": 5.47}, "below_conduction_band_in_HSE06_eV": 1.32}, {"transition": "(0/-1)", "above_valence_band_eV": {"HSE06": 5.24, "r2SCAN": 4.44}, "below_conduction_band_in_HSE06_eV": 2.54}]}}, "states": [{"method": "HSE06", "charge": 3, "stable_for_fermi_levels_eV": null, "net_spin_μB": 0, "structure": "One C lies 0.80 Å from a 4-fold site of Si, with 3 O at 1.26 to 1.29 Å. One Cu lies between the sites, with 4 O at 1.74 to 1.98 Å and 1 Si at 2.60 Å. Those two atoms are 3.62 Å apart.", "energy_eV": {"HSE06": -6234.62}, "of_which_Kumagai_Oba_correction_eV": 3.364}, {"method": "HSE06", "charge": 2, "stable_for_fermi_levels_eV": [0.0, 1.86], "net_spin_μB": 1, "structure": "One C lies 0.79 Å from a 4-fold site of Si, with 3 O at 1.26 to 1.29 Å. One Cu lies between the sites, with 3 O at 1.80 to 2.14 Å and 1 Si at 2.60 Å. Those two atoms are 3.39 Å apart. Its largest moments, in μB, are 0.74 on Cu and 0.12 on O.", "energy_eV": {"HSE06": -6236.033}, "of_which_Kumagai_Oba_correction_eV": 1.557, "nearest_atoms": ["C 1.50 0.39 0.70", "Cu -1.50 -0.39 -0.70", "O 1.89 -0.45 1.56", "O 2.15 0.57 -0.39", "O 0.47 1.13 0.94", "O 0.00 -1.29 -0.29", "O -3.13 0.63 -0.86", "O -1.21 -1.66 -2.40"], "next_state_found": {"method": "HSE06", "higher_by_eV": {"HSE06": 0.08}, "net_spin_μB": 1, "structure": "One Cu lies between the sites, with 4 O at 1.78 to 2.24 Å and 1 Si at 2.62 Å. One C lies 0.73 Å from a 4-fold site of Si, with 3 O at 1.27 to 1.29 Å. Those two atoms are 3.46 Å apart. Its largest moments, in μB, are 0.75 on Cu and 0.12 on O."}}, {"method": "HSE06", "charge": 1, "stable_for_fermi_levels_eV": [1.86, 4.93], "net_spin_μB": 0, "structure": "One C lies on a 4-fold site of Si, with 4 O at 1.35 to 1.43 Å. One Cu lies between the sites, with 4 O at 2.06 to 2.13 Å and 1 C at 2.66 Å. Those two atoms are 2.66 Å apart.", "energy_eV": {"HSE06": -6234.171}, "of_which_Kumagai_Oba_correction_eV": 0.445, "nearest_atoms": ["C 1.33 -0.01 0.01", "Cu -1.33 0.01 -0.01", "O 2.10 0.48 -0.99", "O 2.07 -0.51 1.02", "O 0.43 -0.99 -0.52", "O 0.43 0.97 0.52", "O -3.01 -0.69 1.06", "O -3.04 0.68 -1.09"], "next_state_found": {"method": "HSE06", "higher_by_eV": {"HSE06": 0.2}, "net_spin_μB": 0, "structure": "One C lies 0.78 Å from a 4-fold site of Si, with 3 O at 1.27 to 1.29 Å. One Cu lies between the sites, with 2 O at 1.82 to 1.92 Å. Those two atoms are 3.21 Å apart."}}, {"method": "HSE06", "charge": 0, "stable_for_fermi_levels_eV": [4.93, 5.2], "net_spin_μB": 1, "structure": "One Cu lies between the sites, with 2 O at 1.78 Å and 1 C at 1.91 Å. One C lies 0.81 Å from a 4-fold site of Si, with 2 O at 1.28 Å and 1 Cu at 1.91 Å. Those two atoms are 1.91 Å apart. Its largest moments, in μB, are 0.63 on Cu and 0.16 on C.", "energy_eV": {"HSE06": -6229.241}, "of_which_Kumagai_Oba_correction_eV": 0, "nearest_atoms": ["Cu 0.47 -0.83 -0.01", "C -0.47 0.83 0.01", "O -1.37 1.14 -0.84", "O -0.29 1.74 0.89", "O 2.07 -0.23 -0.45", "O -0.94 -1.83 0.45"], "next_state_found": {"method": "HSE06", "higher_by_eV": {"HSE06": 0.22}, "net_spin_μB": 1, "structure": "One Cu lies between the sites, with 2 O at 1.78 to 1.80 Å and 1 C at 1.91 Å. One C lies 0.76 Å from a 4-fold site of Si, with 2 O at 1.28 to 1.29 Å and 1 Cu at 1.91 Å. Those two atoms are 1.91 Å apart. Its largest moments, in μB, are 0.60 on Cu and 0.20 on C."}}, {"method": "HSE06", "charge": -1, "stable_for_fermi_levels_eV": [5.2, 7.56], "net_spin_μB": 0, "structure": "One O lies between the sites, with 1 C at 1.32 Å and 1 Si at 1.65 Å. One O lies between the sites, with 1 C at 1.19 Å, 7 O at 2.21 to 2.85 Å and 2 Si at 2.77 to 2.81 Å. One Cu lies 0.91 Å from a 2-fold site of O, with 1 O at 1.85 Å and 1 Si at 2.19 Å. One C lies between the sites, with 3 O at 1.19 to 1.33 Å. A 4-fold site of Si is empty, 1.75 Å from the O, 2.19 Å from the O and 1.42 Å from the Cu. A 2-fold site of O is empty, 1.05 Å from the O, 1.71 Å from the O and 2.71 Å from the Cu. The two empty sites are 1.62 Å apart.", "energy_eV": {"HSE06": -6224.045}, "of_which_Kumagai_Oba_correction_eV": 0.247, "nearest_atoms": ["O 0.60 0.96 0.06", "O 1.04 -1.09 -0.63", "Cu -2.00 0.21 0.70", "C 0.77 -0.33 0.24", "O 0.62 -0.66 1.52", "Si 0.86 1.92 -1.26", "O -1.78 -1.36 -0.25", "Si -1.80 1.91 2.07"], "next_state_found": {"method": "HSE06", "higher_by_eV": {"HSE06": 0.41}, "net_spin_μB": 0, "structure": "One Cu lies 0.80 Å from a 4-fold site of Si, with 1 C at 1.76 Å and 2 O at 1.87 Å. One C lies 0.96 Å from a 4-fold site of Si, with 2 O at 1.32 Å and 1 Cu at 1.76 Å. Those two atoms are 1.76 Å apart."}}, {"method": "HSE06", "charge": -2, "stable_for_fermi_levels_eV": [7.56, 7.71], "net_spin_μB": 1, "structure": "One O lies between the sites, with 1 C at 1.25 Å, 1 Si at 1.95 Å and 2 O at 2.09 to 2.45 Å. One C lies 0.81 Å from a 2-fold site of O, with 2 O at 1.25 to 1.33 Å and 1 Cu at 1.88 Å. One Cu lies 0.93 Å from a 4-fold site of Si, with 1 C at 1.88 Å, 2 O at 1.95 to 1.98 Å and 1 Si at 2.25 Å. A 2-fold site of O is empty, 2.44 Å from the O, 1.85 Å from the C and 1.19 Å from the Cu. Its largest moments, in μB, are 0.53 on Cu, 0.18 on C and 0.12 on Si.", "energy_eV": {"HSE06": -6216.483}, "of_which_Kumagai_Oba_correction_eV": 1.187, "nearest_atoms": ["O 1.02 -1.06 0.50", "C 0.09 -0.25 0.75", "Cu -1.11 0.60 -0.42", "O -0.36 -0.50 1.97", "Si 0.28 2.02 -1.47", "Si 0.53 -1.95 2.16", "O -2.15 -1.05 -0.44", "O -2.35 1.57 0.79"], "next_state_found": {"method": "HSE06", "higher_by_eV": {"HSE06": 0.22}, "net_spin_μB": 1, "structure": "One O lies between the sites, with 1 C at 1.27 Å, 1 Si at 1.85 Å and 1 O at 2.08 Å. One O lies between the sites, with 1 C at 1.30 Å, 1 Si at 1.77 Å and 1 O at 2.08 Å. One C lies 0.55 Å from a 2-fold site of O, with 2 O at 1.27 to 1.30 Å, 1 Cu at 1.88 Å and 1 Si at 2.22 Å. One Cu lies about midway between a 4-fold site of Si and a 2-fold site of O, both empty, with 1 C at 1.88 Å, 2 O at 1.99 to 2.00 Å and 1 Si at 2.29 Å. Its largest moments, in μB, are 0.54 on Cu and 0.20 on C."}}, {"method": "HSE06", "charge": -3, "stable_for_fermi_levels_eV": [7.71, 7.78], "net_spin_μB": 0, "structure": "One O lies between the sites, with 1 C at 1.31 Å, 1 Si at 1.76 Å and 1 O at 2.07 Å. One C lies 0.68 Å from a 2-fold site of O, with 2 O at 1.31 to 1.33 Å, 1 Cu at 2.02 Å and 1 Si at 2.23 Å. One Cu lies about midway between a 2-fold site of O and a 4-fold site of Si, both empty, with 1 C at 2.02 Å, 2 O at 2.04 to 2.11 Å and 1 Si at 2.21 Å.", "energy_eV": {"HSE06": -6208.776}, "of_which_Kumagai_Oba_correction_eV": 2.822, "nearest_atoms": ["O 0.96 -0.93 -0.07", "C 0.37 0.11 0.46", "Cu -1.33 0.82 -0.38", "O 0.14 -0.27 1.71", "Si 0.81 -1.86 1.42", "O -2.01 -1.05 -0.81", "O -0.29 0.87 -2.22", "Si -1.72 2.29 1.23"]}], "search": {"charges_tried": [-5, -4, -3, -2, -1, 0, 1, 2, 3], "r2SCAN_relaxations_in_the_small_cell": 561, "r2SCAN_relaxations_in_the_main_cell": 86, "HSE06_relaxations": 33}, "host_crystal": {"lattice": "relaxed in r²SCAN", "primitive_cell_Å": ["4.9208 0.0000 0.0000", "-2.4604 4.2615 0.0000", "0.0000 0.0000 5.4165"], "atoms_Å": ["Si 2.3079 0.0000 3.6110", "Si -1.1539 1.9987 1.8055", "Si 1.3064 2.2628 0.0000", "O -1.0889 3.1153 2.9720", "O 0.3069 1.7608 1.1665", "O 0.7820 3.6469 4.7775", "O 3.2424 0.6146 2.4444", "O 1.3715 1.1462 4.2499", "O 2.7673 2.5007 0.6389"], "static_permittivity_in_r2SCAN_xx_yy_zz": [4.4, 4.4, 4.6], "supercells": {"small": {"atoms": 72, "nearest_image_Å": 10.1}, "main": {"atoms": 144, "nearest_image_Å": 13, "matrix": [[-2, 1, 0], [-2, -3, 0], [2, 1, 2]], "k_point": [0.23, -0.23, -0.25]}, "large": {"atoms": 288, "nearest_image_Å": 16.9}}}, "notes_on_the_results": {"notes_with_values_in_HSE06_unless_they_name_another_method": ["C_Si–Cu_i(-1) has more of the host's atoms off their sites than at +1, so its further carriers may be held by the rearranged host as much as by the defect.", "C_Si–Cu_i(-2) is metastable: in r²SCAN the same atoms are 0.37 eV lower as another defect, which isn't counted and wasn't itself searched. There: One O lies between the sites, with 1 C at 1.23 Å, 7 O at 2.52 to 2.87 Å, 3 Si at 2.55 to 2.77 Å and 1 Cu at 2.63 Å. One C lies 0.49 Å from a 2-fold site of O, with 1 O at 1.23 Å, 1 Cu at 1.82 Å and 1 Si at 1.88 Å. One Cu lies on a 4-fold site of Si, with 1 C at 1.82 Å and 3 O at 1.91 to 1.96 Å. Its largest moments, in μB, are 0.40 on Cu, 0.28 on C and 0.13 on O.", "C_Si–Cu_i(-2) has more of the host's atoms off their sites than at +1, so its further carriers may be held by the rearranged host as much as by the defect.", "C_Si–Cu_i(-2) has more electrons than such parts usually hold, near the conduction band, so some may be the host's own.", "C_Si–Cu_i(-3) is metastable: in r²SCAN the same atoms are 0.51 eV lower as another defect, which isn't counted and wasn't itself searched. There: One O lies between the sites, with 1 C at 1.31 Å, 1 Si at 1.84 Å and 2 O at 2.32 to 2.38 Å. One C lies 0.55 Å from a 2-fold site of O, with 1 O at 1.31 Å, 1 Cu at 1.79 Å and 1 Si at 1.85 Å. One Cu lies on a 4-fold site of Si, with 1 C at 1.79 Å and 3 O at 1.95 to 2.08 Å.", "C_Si–Cu_i(-3) has more of the host's atoms off their sites than at +1, so its further carriers may be held by the rearranged host as much as by the defect.", "C_Si–Cu_i(-3) has more electrons than such parts usually hold, near the conduction band, so some may be the host's own.", "C_Si–Cu_i(-3) has a charge correction of 2.8 eV, so its energy is less sure.", "In r²SCAN, at some Fermi levels, the atoms of C_Si–Cu_i are lower as another defect of charge -3, which isn't counted. There: One O lies between the sites, with 1 C at 1.31 Å, 1 Si at 1.84 Å and 2 O at 2.32 to 2.38 Å. One C lies 0.55 Å from a 2-fold site of O, with 1 O at 1.31 Å, 1 Cu at 1.79 Å and 1 Si at 1.85 Å. One Cu lies on a 4-fold site of Si, with 1 C at 1.79 Å and 3 O at 1.95 to 2.08 Å.", "C_Si–Cu_i(-3) has a state in which atoms of the host have left their sites, which isn't counted, whether the host or a guest holds the further electrons. It would lie under the more positive charges for a Fermi level above 7.51 eV. The state that is given lies 0.24 eV above it.", "C_Si(-2) has more electrons than such parts usually hold, near the conduction band, so some may be the host's own.", "C_Si(-2) has a state in which atoms of the host have left their sites, which isn't counted, whether the host or a guest holds the further electrons. It would lie under the more positive charges for a Fermi level above 7.39 eV. The state that is given lies 0.45 eV above it.", "C_Si(+2) has a state in which atoms of the host have joined or left their sites, which isn't counted, whether the host or a guest holds the further holes. It would lie under the less positive charges for a Fermi level below 0.59 eV.", "Cu_i(-1) has more of the host's atoms off their sites than at +1, so its further carriers may be held by the rearranged host as much as by the defect."]}, "run_times": ["search of many r²SCAN relaxations, four at a time, in the small cell, 12 runs (72 to 73 atoms): 802 to 1,512 s each on 16 vCPUs (AMD EPYC, Intel Xeon).", "r²SCAN relaxation, in the main cell, 87 runs: 29 to 453 s each on 8 vCPUs (AMD EPYC, Intel Xeon).", "HSE06 band edges, in the primitive cell (9 atoms): 14 s on 32 vCPUs (AMD EPYC).", "r²SCAN band edges, in the primitive cell, 2 runs (9 atoms): 5 to 16 s each on 32 vCPUs (AMD EPYC).", "HSE06 relaxation, in the main cell, 34 runs: 5 to 20 s each on one H100.", "r²SCAN relaxation, in the large cell: 27 s on 32 vCPUs (AMD EPYC).", "r²SCAN relaxation, in the large cell, 6 runs: 6 to 11 s each on one H100.", "PBE0 relaxation, in the main cell, 7 runs: 5 to 8 s each on one H100.", "PBE0 band edges, in the primitive cell (9 atoms): 12 s on 32 vCPUs (AMD EPYC)."]}